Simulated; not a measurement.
{"formula": "BaC2O4", "space_group": "P-1", "property": "orbital make-up of the electronic states", "method": {"name": "r²SCAN, with Löwdin's projections of the states", "program": "our DFT code", "known_error": "In our tests on 61 crystals, our DFT code and VASP agreed within 0.05 eV on a centre and 1 point on a share nine times in ten, but another choice of orbitals often changes a share by 10 to 60% of itself, and typically moves a centre by 0.1 eV, or by 0.3 for an early metal's d and 0.7 for a metal's p."}, "notes": ["Our DFT code projects the states on free atoms' orbitals, made orthogonal by Löwdin's method, and our own script averages over energy, so counts and shares are approximate.", "A shell's centre is the mean energy of the middle 80% of its filled states, over all its element's atoms, and its marks are the means around their 10% and 90% points. Its count includes its share of the bonds, so a formally empty shell has one too.", "Energies are from the valence-band top, and states are counted down to −12 eV, or −17 for Ba 5p. A shell may have gaps between its marks, so its centre is a mean and needn't be a level. Weight in a distant band can pull a mark far out, and the centre too.", "The shares of the highest filled and the lowest empty state are means over any states that are degenerate with them. Those within 0.3 eV can differ, since a flatter band nearby can outweigh that state.", "The rest of the states lies in shells that aren't named, such as most elements' outer s, or in no orbital, as between the atoms. Most metals' empty p shells aren't projected on, so their neighbours' counts and shares take in part of that weight.", "The empty d shell of Ba is projected on for the shares, and not for the counts.", "The d shell of Ba is wide enough to take in part of the neighbours' states, so its weight in the filled states can be too high.", "These states are calculated without spin–orbit coupling, which would split Ba 5p.", "The remaining notes are on the crystal's structure and ground state.", "The gap in r²SCAN is typically 20 to 30% too narrow, by our tests."], "caution": "Some of these results are doubtful; see the notes after them.", "structure": {"cell": {"a": 4.553, "b": 5.121, "c": 8.802, "alpha": 79.41, "beta": 87.14, "gamma": 84.91}, "sites": [["Ba", "2i", 0.1461, 0.0074, 0.2533], ["C", "2i", 0.3659, 0.4993, 0.56], ["C", "2i", 0.3704, 0.6008, 0.0175], ["O", "2i", 0.2027, 0.7123, 0.5522], ["O", "2i", 0.2088, 0.5332, 0.1351], ["O", "2i", 0.3373, 0.2864, 0.6535], ["O", "2i", 0.3425, 0.8214, 0.9268]], "relaxed_in": "r²SCAN", "starting_structure": "a calculated one from the Alexandria database"}, "values": {"filled_shells": {"Ba 5p": {"electrons_per_atom": 6.0, "centre_eV": -10.5, "lower_mark_eV": -10.9, "upper_mark_eV": -8.7}, "C 2p": {"electrons_per_atom": 1.9, "centre_eV": -6.25, "lower_mark_eV": -10.5, "upper_mark_eV": -2.9}, "O 2p": {"electrons_per_atom": 4.8, "centre_eV": -3.1, "lower_mark_eV": -6.9, "upper_mark_eV": -0.4}}, "shares_within_0.3_eV_of_the_valence_band_top_percent": {"O 2p": 81, "C 2p": 8, "Ba 5d": 3, "the rest": 8}, "shares_within_0.3_eV_of_the_conduction_band_bottom_percent": {"C 2p": 47, "O 2p": 44, "Ba 5d": 5, "the rest": 4}, "shares_of_the_highest_filled_state_percent": {"O 2p": 80, "C 2p": 10, "Ba 5d": 1, "the rest": 9}, "shares_of_the_lowest_empty_state_percent": {"C 2p": 47, "O 2p": 44, "Ba 5d": 5, "the rest": 3}}, "ground_state": {"method": "r²SCAN", "program": "our DFT code", "energy_above_hull_meV_per_atom": 77, "magnetic_order": "none"}, "notes_on_the_results": {"notes": ["What a shell has below the lowest energy that is counted, as in the 2s bands of N, O and F, is left out, so its count can be short. That limit may run through a band here, so the marks and centres of C 2p may depend on it.", "The highest energy at which Ba 5p holds most of the states is −9.69 eV, and the next band begins 2.40 eV above that."]}, "run_times": {"this_property": ["Our DFT code, r²SCAN single point with density of states, 2 runs (14 atoms, 90 k-points, 924-point k-mesh for the density of states): 32 s each on 16 vCPUs (AMD EPYC).", "Of these, the runs added for the analysis of the shells (methods run: r²SCAN) used 8.5 vCPU-minutes.", "Of these, the runs added for the analysis of the band edges (methods run: r²SCAN) used 8.5 vCPU-minutes.", "A calculation may also rest on runs that weren't added for it."]}}